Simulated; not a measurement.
{"formula": "CuInTe2", "space_group": "I-42d", "property": "point defect", "of": {"defect": "Sn on In's site"}, "method": {"name": "DD-RSH-CAM supercell at one k-point, with the atoms held where r²SCAN+rVV10 left them after a search in PBEsol, and corrected for its size", "program": "VASP 6.6.1, with our DFT code for the band gap and the permittivities, our DFT code for the step to the valence-band top, and pydefect 0.10.1 for the correction", "known_error": "Seventeen donors' levels were 0.19 eV from measured ones on average, but the six deeper than 0.1 eV were 0.4 off and the worst 1.7. Any check of this hybrid's levels against measurement, here or in the notes, used r²SCAN's step from the supercell's highest filled level to the valence-band top. None was repeated with the hybrid's own step, which is used here. That step is calculated in our DFT code, and is taken to be the same in VASP."}, "notes": ["Those differ slightly, which adds to the error of any difference between the runs, and can by itself fail a check.", "Charges from +1 to −1 were calculated, in a supercell of 48 atoms whose images lie 11.6 Å apart. There, at one mean-value k-point, away from Γ, VASP relaxed eight defect structures with PBEsol, and then, with r²SCAN+rVV10, the best at each charge that the defect held. A relaxation stops, often at its first step in the second functional, once it is predicted to gain under 4 meV more in the first or 8 meV in the second, and that gain is counted. One that runs out of steps may have up to 50 meV left. The size correction (after Kumagai and Oba) uses a static permittivity of 12.0 to 12.4 by axis, from our DFT code's perturbation theory with r²SCAN. That functional gives this crystal a direct gap of only 0.48 eV, so the permittivity is a rough one, from a coarse k-mesh that avoids the points of high symmetry.", "Only the nearest neighbours are listed, so longer bonds may be left out.", "The remaining notes are on the crystal's structure and ground state.", "The ground state's two gaps alone don't show whether spin–orbit coupling has inverted the bands.", "r²SCAN+rVV10 puts Cu's and Ag's filled d levels too high, so such a compound's gap is typically 0.6 to 1.1 eV too narrow, and can close.", "With spin–orbit coupling a gap in r²SCAN+rVV10 is usually too narrow, unless the bands are inverted, so it needn't be nearer the real one than the gap without."], "structure": {"cell": {"a": 6.197, "c": 12.416}, "sites": [["Cu", "4a", 0, 0, 0], ["In", "4b", 0, 0, 0.5], ["Te", "8d", 0.2157, 0.25, 0.125]], "relaxed_in": "r²SCAN+rVV10", "starting_structure": "a measured one from the Crystallography Open Database"}, "values": {"host_band_gap_eV": 1.34, "stable_charges": [1, 0, -1], "transition_levels": [{"charges": "+1/0", "above_valence_band_eV": 0.87, "below_conduction_band_eV": 0.48}, {"charges": "0/-1", "above_valence_band_eV": 1.19, "below_conduction_band_eV": 0.15}]}, "ground_state": {"method": "r²SCAN+rVV10", "program": "our DFT code", "energy_above_hull_meV_per_atom": 0, "magnetic_order": "none"}, "notes_on_the_results": {"notes": ["VASP then ran DD-RSH-CAM on three of the defect's structures and on the perfect cell, with the atoms held. Those are the states that were stable in r²SCAN or might become so, and the hybrid hasn't tested any other charge. The valence-band top is the perfect cell's highest level, moved by DD-RSH-CAM's own step from its k-point to the true top, and the gap of 1.3 eV is DD-RSH-CAM's by our DFT code. These values leave out spin–orbit coupling, which narrows the ground state's gap by 0.18 eV. The step from the perfect cell's highest filled level to the valence-band top is 0.40 eV, by two DD-RSH-CAM runs in our DFT code on r²SCAN+rVV10's structures: the perfect supercell at its one k-point, and the crystal's own cell on a k-mesh. Having only one k-point shifts that level, usually downwards through the exact exchange, and counting the step from it cancels that error. DD-RSH-CAM's share of exact exchange falls from 100% at short range to 8% at long range, which is the inverse of the crystal's electronic permittivity, and is half way between at 0.4 Å. In our tests DD-RSH-CAM gives Cu₂O its measured gap, but makes those of CuCl, CuBr and CuI 0.5 to 0.8 eV too wide.", "As the Fermi level rises through the gap, the defect's charge goes from +1 to 0, then −1. (+1/0) lies 0.87 eV above the valence-band top and 0.48 eV below the conduction-band bottom. (0/−1) lies 1.19 eV above the valence-band top and 0.15 eV below the conduction-band bottom.", "Counting from the valence-band top, the study from r²SCAN+rVV10's energies, in HSE06's gap of 1.0 eV, has (+1/0) at 0.64 eV; (0/−1) at 0.99 eV. That puts (+1/0) 0.38 eV and (0/−1) 0.04 eV below HSE06's conduction-band bottom.", "At a charge of +1, it has 4 Te at 2.82 Å, where In had 4 Te at 2.81 Å. At a charge of 0, with one unpaired electron and 83% of the atoms' spin on one Sn and four Te, it has 4 Te at 2.93 Å, where In had 4 Te at 2.81 Å. At a charge of −1, it has 4 Te at 3.03 Å, where In had 4 Te at 2.81 Å."]}, "run_times": {"this_property": ["Our DFT code, r²SCAN DFPT permittivity and Born charges with their ground state (8 atoms, 144 k-points, further k-points of its own for the field's response): 92 s on 16 vCPUs (AMD EPYC).", "Our DFT code, RPA@r²SCAN dielectric matrix at one q-point with its ground state (8 atoms, 4 k-points, 995 empty bands, 150 eV screening cutoff): 25 s on 16 vCPUs (AMD EPYC).", "Our DFT code, DD-RSH-CAM single point (8 atoms, 75 k-points): 66 s on 16 vCPUs (AMD EPYC).", "Our DFT code, DD-RSH-CAM's screened stand-in single point with band energies (8 atoms, 75 k-points, bands at 1 k-point): 84 s on 16 vCPUs (AMD EPYC).", "Our DFT code, r²SCAN single point, 2 runs (8 atoms): 7 s (36 k-points) and 10 s (144 k-points) on 4 vCPUs (AMD EPYC).", "Our DFT code, r²SCAN single point with band energies, 3 runs (8 atoms): from 9 s (75 k-points, bands at 4 k-points) to 18 s (5×5×5 k-mesh, bands at 61 k-points) on 4 vCPUs (AMD EPYC), summing to 38 s.", "Our DFT code, HSE06 single point with band energies (8 atoms, 75 k-points, bands at 1 k-point): 62 s on 16 vCPUs (AMD EPYC).", "Our DFT code, r²SCAN DFPT permittivity and Born charges with their ground state (8 atoms, 32 k-points): 6.4 min on 4 vCPUs (AMD EPYC).", "Our DFT code, r²SCAN DFPT Γ-point phonons with their ground state (8 atoms, 32 k-points): 18 min on 4 vCPUs (AMD EPYC).", "pydefect, finite-size charge corrections, 12 runs: 2 to 3 s each on 4 vCPUs (AMD EPYC), summing to 28 s.", "Our DFT code, DD-RSH-CAM single point of the perfect supercell for the step to the valence-band top (48 atoms, 1 k-point): 48 s on 16 vCPUs (Intel Xeon).", "Our DFT code, DD-RSH-CAM single point with band edges for the step to the valence-band top (8 atoms, 100 k-points): 56 s on 16 vCPUs (Intel Xeon).", "Its runs, timed or not, include those on the perfect crystal, and the semilocal search for the defect's structures."]}}